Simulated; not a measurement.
{"formula": "C6H18Cl4P2W", "space_group": "P2_1/c", "property": "Bader charges", "method": {"name": "r²SCAN+rVV10, with Bader's analysis of the density", "program": "our DFT code", "known_error": "In our tests on over 100 crystals, our DFT code's and VASP's mean charges of an element differed by 0.01 e in the median, and by about 0.3 e at most, in perchlorates, where our DFT code's match a calculation with all the electrons."}, "notes": ["A Bader charge is not an oxidation state: in a salt it's usually smaller, and in an alloy it also counts how the atoms share the space.", "Our own script averages the atoms' charges, and gives any maximum of the density on a bond between two like atoms of a non-metal or metalloid to those atoms.", "The values leave out spin–orbit coupling.", "The remaining notes are on the crystal's structure and ground state.", "Without a U, the gap in r²SCAN+rVV10 of a compound with moments on an open d shell can be several times too narrow.", "The magnetic orders were compared without spin–orbit coupling, which is strong on W, and can change which is lowest.", "r²SCAN+rVV10 can choose the wrong magnetic order, or give one to a crystal that really has none."], "caution": "The crystal's structure or ground state is in some doubt; see the notes after the results.", "structure": {"cell": {"a": 6.482, "b": 8.49, "c": 13.155, "beta": 99.74}, "sites": [["W", "2a", 0, 0, 0], ["C", "4e", 0.0041, 0.1269, 0.6356], ["C", "4e", 0.3228, 0.1634, 0.2337], ["C", "4e", 0.374, 0.1705, 0.548], ["P", "4e", 0.1844, 0.2218, 0.1079], ["H", "4e", 0.0885, 0.5875, 0.9369], ["H", "4e", 0.1004, 0.6762, 0.8157], ["H", "4e", 0.0902, 0.028, 0.6753], ["H", "4e", 0.2093, 0.1139, 0.2774], ["H", "4e", 0.2983, 0.1305, 0.472], ["H", "4e", 0.4, 0.2641, 0.2755], ["H", "4e", 0.4323, 0.0688, 0.5952], ["H", "4e", 0.4381, 0.0736, 0.2243], ["H", "4e", 0.5035, 0.2476, 0.5379], ["Cl", "4e", 0.1853, 0.6947, 0.6068], ["Cl", "4e", 0.2566, 0.5034, 0.3936]], "relaxed_in": "r²SCAN+rVV10", "starting_structure": "a measured one from the Crystallography Open Database"}, "values": {"mean_charges_e": {"W": 1.86, "C": -0.69, "P": 1.77, "H": 0.06, "Cl": -0.59}, "mean_basin_volumes_Å3": {"W": 13.7, "C": 12.6, "P": 10.9, "H": 6.7, "Cl": 31.0}}, "ground_state": {"method": "r²SCAN+rVV10", "program": "our DFT code", "energy_above_hull_meV_per_atom": 5, "magnetic_order": "antiferromagnetic", "kind_of_order_is_decided_in_this_method": false}, "notes_on_the_results": {"notes": ["The remaining notes are on the crystal's structure and ground state.", "The magnetic order is undecided, since the lowest states are too close to rank with confidence."]}, "run_times": {"this_property": ["Our DFT code, r²SCAN+rVV10 single point with Bader charges (62 atoms, 60 k-points, spin-polarised): 1.9 min on 16 vCPUs (Intel Xeon)."]}}